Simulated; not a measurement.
{"formula": "In2VCl5", "space_group": "Imm2", "property": "band gap", "method": {"name": "HSE06, without phonons or spin–orbit coupling", "program": "dft", "known_error": "In our tests on 44 magnetic insulators of 3d metals, HSE06 missed the measured gap, mostly an edge of absorption, by 0.7 eV on average, and was usually too wide."}, "notes": ["The least direct gap is taken within one spin.", "HSE06 can hold up moments and open a false gap in a compound that is really a metal, as many with one d electron or a mixed valence are.", "HSE06 with spin–orbit coupling isn't set up here for magnets.", "Spin–orbit coupling, which is left out, may change this gap.", "Coordinates of k are in the reciprocal axes of the conventional cell.", "The remaining notes are on the crystal's structure and ground state.", "r²SCAN+U+rVV10 can choose the wrong magnetic order, or give one to a crystal that really has none.", "With a U, an order of the d orbitals can distort a crystal far more than it really does."], "caution": "The crystal's structure or ground state is in some doubt; see the notes after the results.", "structure": {"cell": {"a": 7.103, "b": 7.137, "c": 9.336}, "sites": [["In", "2a", 0, 0, 0], ["In", "2a", 0, 0, 0.4976], ["V", "2b", 0, 0.5, 0.2346], ["Cl", "2b", 0, 0.5, 0.4718], ["Cl", "8e", 0.2306, 0.2714, 0.1883]], "relaxed_in": "r²SCAN+U+rVV10 (U = 1 eV on V)", "starting_structure": "a calculated one from the Alexandria database"}, "values": {"band_gap_eV": 2.04, "gap_type": "indirect", "valence_top_at": "zone-boundary point k = (0, 0, 1)", "conduction_bottom_at": "Γ", "least_direct_gap_eV": 2.16, "least_direct_gap_at": "zone-boundary point k = (0, 0, 1)", "band_gap_with_spin_orbit_eV": null, "sizes_of_the_largest_moments_within_atomic_spheres_μB": {"V": 1.66}}, "ground_state": {"method": "r²SCAN+U+rVV10", "program": "dft", "energy_above_hull_meV_per_atom": 168, "band_gap_eV": 1.01, "magnetic_order": "ferromagnetic", "kind_of_order_is_decided_in_this_method": false}, "notes_on_the_results": {"notes": ["Both edges belong to the majority spin.", "The remaining notes are on the crystal's structure and ground state.", "The crystal's structure is within 0.1 Å of space group I4mm.", "The crystal's relaxation began in space group I4mm with 8 atoms in the primitive cell, and didn't keep that symmetry.", "The magnetic order is undecided, since the lowest states are too close to rank with confidence.", "The gap depends on the order: in r²SCAN+U+rVV10 and on the same k-points, another state, with opposed spins and no net moment, has a gap that is 0.17 eV wider."]}, "run_times": {"this_property": ["HSE06 single point with band energies (8 atoms, 3×3×3 k-mesh, bands at 5 k-points, spin-polarised): 32 s on 16 vCPUs (Intel Xeon)."]}}